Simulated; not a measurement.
{"formula": "Ba8Au2O", "space_group": "C2/m", "property": "orbital make-up of the electronic states", "method": {"name": "r²SCAN+rVV10, with Löwdin's projections of the states", "program": "our DFT code", "known_error": "In our tests on 61 crystals, our DFT code and VASP agreed within 0.05 eV on a centre and 1 point on a share nine times in ten, but another choice of orbitals often changes a share by 10 to 60% of itself, and typically moves a centre by 0.1 eV, or by 0.3 for an early metal's d and 0.7 for a metal's p."}, "notes": ["Our DFT code projects the states on free atoms' orbitals, made orthogonal by Löwdin's method, and our own script averages over energy, so counts and shares are approximate.", "The values leave out spin–orbit coupling.", "The remaining notes are on the crystal's structure and ground state.", "r²SCAN+rVV10 can give a metal moments that are too large, or that the real one lacks, and can choose the wrong order."], "caution": "Some of these results are doubtful; see the notes after them.", "structure": {"cell": {"a": 15.217, "b": 7.906, "c": 8.125, "beta": 91.02}, "sites": [["Ba", "4i", 0.1963, 0, 0.9114], ["Ba", "4i", 0.2998, 0, 0.408], ["Ba", "8j", 0.0301, 0.2325, 0.2323], ["Au", "4i", 0.1063, 0, 0.5468], ["O", "2a", 0, 0, 0]], "relaxed_in": "r²SCAN+rVV10", "starting_structure": "a calculated one from the Alexandria database"}, "values": {"filled_shells": null, "shares_at_the_fermi_level_percent": null}, "ground_state": {"method": "r²SCAN+rVV10", "program": "our DFT code", "energy_above_hull_meV_per_atom": 65, "magnetic_order": "ferromagnetic", "kind_of_order_is_decided_in_this_method": false}, "notes_on_the_results": {"notes": ["A run for this analysis departs from the ground state's: a moment differs by 0.34 μB. So one of the two isn't converged, or they are in different states. For that reason its figures, which follow, don't count as the crystal's values. Filled states per atom, of the shells that this analysis covers, with their centre, and in brackets their mean energies around the 10% and the 90% mark: Ba 5p, 6.0 electrons at −14.42 eV (−14.76 to −14.08); Au 5d, 9.8 electrons at −4.64 eV (−5.01 to −4.36); O 2p, 5.3 electrons at −3.90 eV (−4.01 to −3.79). Energies are from the Fermi level, and states are counted down to −12 eV, or −17 for Ba 5p. A shell may have gaps between its marks, and a little weight in a distant band can pull either one far out.", "A run for this analysis departs from the ground state's: a moment differs by 0.34 μB. So one of the two isn't converged, or they are in different states. For that reason its figures, which follow, don't count as the crystal's values. States at the Fermi level, per eV and per atom of each element: Ba 5d 0.701, Au 5d 0.029 and O 2p 0.044. So the states there are 78% Ba 5d, 1% Au 5d, 1% O 2p and 21% in other orbitals. The d shell of Ba is wide enough to take in part of its neighbours' states, so its share can be too high. All the states, of both spins, per eV and atom: 0.655 at the Fermi level. Below it they average 0.936 over 0.3 eV and 0.672 over 1.5 eV, and above it 0.712 and 1.174. Within 1.5 eV of the Fermi level, and averaged over about 0.1 eV, that density is highest (1.45) at +1.45 eV. It is lowest (0.26) at the lower end of that range.", "The remaining notes are on the crystal's structure and ground state.", "The magnetic order is undecided, since a rougher run with opposed spins, which are slight within the atomic spheres, ended near or below parallel spins and wasn't followed up."]}, "run_times": {"this_property": ["Our DFT code, r²SCAN+rVV10 single point with density of states, 2 runs (11 atoms, 5×5×5 k-mesh, 800-point k-mesh for the density of states, spin-polarised): 6.9 to 7.0 min each on 16 vCPUs (AMD EPYC).", "Our DFT code, r²SCAN+rVV10 single point with density of states, 2 runs (11 atoms, 448 k-points, 800-point k-mesh for the density of states, spin-polarised): 9.6 to 14 min each on 32 vCPUs (AMD EPYC).", "Our DFT code, r²SCAN+rVV10 single point with density of states, with its SCF unconverged (11 atoms, 448 k-points, 800-point k-mesh for the density of states, spin-polarised): 9.7 min on 16 vCPUs (Intel Xeon).", "Together these used 19 vCPU-hours.", "Of these, the runs added for the analysis of the shells (methods run: r²SCAN+rVV10) used 9.5 vCPU-hours.", "Of these, the runs added for the analysis of the Fermi level (methods run: r²SCAN+rVV10) used 9.5 vCPU-hours.", "A calculation may also rest on runs that weren't added for it."]}}